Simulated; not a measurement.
{"formula": "Sr4CoRe2O12", "space_group": "R-3m", "property": "electric field gradients and quadrupole couplings", "method": {"name": "r²SCAN+U (U = 2.3 eV on Co)", "program": "dft", "known_error": "In our tests on 74 crystals, none a known magnet or with a U, 83 quadrupole couplings lay typically 10% from the measured ones, but small ones can be far off, and in four salts with nearly degenerate d orbitals Fe's Mössbauer splittings were mostly 1.6 to 3 times too large."}, "notes": ["The gradients are for atoms at rest. Vzz is the tensor's principal value of largest size. A coupling is the size of eQVzz/h, for the isotope's tabulated quadrupole moment Q (Stone, IAEA, INDC(NDS)-0833, 2021). A site's number counts its element's sites in the structure's order. The gradients are calculated with harder PAW data than usual, which can change the gradients at elements other than Re by about a tenth.", "Spin–orbit coupling is left out, which can move the gradients at and beside Re. In our tests it moved some heavy elements' by next to nothing, and Bi's in Bi₂Se₃ by over half.", "The gradients are those of the magnetic state, whose order, uneven filling of the orbitals or slight distortion can give a site a gradient or an asymmetry that the structure's symmetry forbids. Where it makes a site's atoms differ, the largest is given. An NQR line leaves out the hyperfine field of that order, which would split it.", "The remaining notes are on the crystal's structure and ground state.", "In our tests on oxides, the gap in r²SCAN with a U missed measured ones by 0.5 eV on average, and was about as often too wide as too narrow.", "r²SCAN+U can choose the wrong magnetic order, or give one to a crystal that really has none."], "caution": "The crystal's structure or ground state is in some doubt; see the notes after the results.", "structure": {"cell": {"a": 5.54, "c": 26.85}, "sites": [["Sr", "6c", 0, 0, 0.1326], ["Sr", "6c", 0, 0, 0.2918], ["Co", "3a", 0, 0, 0], ["Re", "6c", 0, 0, 0.4209], ["O", "18h", 0.1584, 0.8416, 0.623], ["O", "18h", 0.1623, 0.8377, 0.4564]], "relaxed_in": "r²SCAN+U (U = 2.3 eV on Co)", "starting_structure": "a calculated one from the Open Quantum Materials Database"}, "values": {"sites": {"Sr1": {"Vzz_1e21_V_per_m2": -0.84, "asymmetry": 0.0, "isotope": "87Sr", "quadrupole_coupling_size_MHz": 6.23, "highest_NQR_line_MHz": 1.04}, "Sr2": {"Vzz_1e21_V_per_m2": -0.69, "asymmetry": 0.0, "isotope": "87Sr", "quadrupole_coupling_size_MHz": 5.09, "highest_NQR_line_MHz": 0.848}, "Co": {"Vzz_1e21_V_per_m2": 10.6, "asymmetry": 0.03, "isotope": "59Co", "quadrupole_coupling_size_MHz": 107, "highest_NQR_line_MHz": 23.0}, "Re": {"Vzz_1e21_V_per_m2": 3.86, "asymmetry": 0.01, "Vzz_axis": "along c", "isotope": "187Re", "quadrupole_coupling_size_MHz": 181, "highest_NQR_line_MHz": 54.3}, "O1": {"Vzz_1e21_V_per_m2": 4.1, "asymmetry": 0.17, "isotope": "17O", "quadrupole_coupling_size_MHz": 2.53, "highest_NQR_line_MHz": 0.756}, "O2": {"Vzz_1e21_V_per_m2": -1.69, "asymmetry": 0.5, "isotope": "17O", "quadrupole_coupling_size_MHz": 1.05, "highest_NQR_line_MHz": 0.301}}}, "ground_state": {"method": "r²SCAN+U", "program": "dft", "energy_above_hull_meV_per_atom": 0, "magnetic_order": "antiferromagnetic"}, "notes_on_the_results": {"notes": ["By Löwdin's projections, Re's d orbitals hold 4.52 electrons, and dxy + dx²−y² − (dxz + dyz)/2 − dz² is 0.00, with z along the axis of Vzz. These counts move charge from anions to cations, so they compare only between sites with like neighbours, and to about 0.03 electron. A positive imbalance makes Vzz more positive, but uneven p orbitals, which aren't counted, often outweigh it.", "The remaining notes are on the crystal's structure and ground state.", "The electrons with a U may settle in several states, and this is the lowest that a search found in this cell."]}, "run_times": {"this_property": ["r²SCAN+U single point with electric field gradients (38 atoms, 100 k-points, spin-polarised, 800 eV cutoff): 65 s on 16 vCPUs (AMD EPYC).", "r²SCAN+U single point (38 atoms, 100 k-points, spin-polarised): 90 s on 16 vCPUs (AMD EPYC).", "Together these used 41 vCPU-minutes."]}}